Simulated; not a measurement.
{"stack_from_the_bottom_up": "Mo(110) | Rh(111)", "subject": "The electrical resistance and the adhesion of a clean, sharp join of two conductors, as at the floor of a via in a chip's wiring.", "series": ["Sharp joins of Mo and Rh (what changes is their faces or their orientation, and with those the strains of the match)", "Sharp joins with Mo(110) (what changes is the other conductor, and with it the match of the lattices)", "Sharp joins with Rh(111) (what changes is the other conductor, and with it the match of the lattices)"], "method": {"structure": "Plane-wave PAW r²SCAN in our DFT code, at 0 K, with a smooth cutoff centred on 450 eV and no spin–orbit coupling. The slab has 55 atoms and 36 Å², with vacuum beyond it and a dipole correction. Its crystals share one plane lattice, at which each bulk was relaxed along the normal. Each lead's outer planes keep that bulk's spacing, and the upper ones move as one block. The rest was relaxed with 24 k-points in the plane and 0.2 eV of Gaussian smearing, without spin.", "search": "The learned potentials PET-MAD-XS and PET-MAD proposed forms, in 360 relaxations and short anneals. Those varied each crystal's translation and twin, and the number of each lead's atoms at its face (by whole formula units), which come from or go to its bulk. 2 of 2 independent searches ended within 0.01 J/m² of PET-MAD's lowest. r²SCAN relaxed 4 forms, and the lowest that kept both leads' crystals whole is given. The faces, their terminations and orientation, and the repeat were chosen, and not searched. The interfaces were kept sharp, so mixing and reaction weren't tried.", "resistance": "Landauer transmission at zero bias between two semi-infinite perfect crystals, from plane-wave PAW DFT in our DFT code, in r²SCAN, PBEsol and LAK (the meta-GGA of Lebeda, Aschebrock and Kümmel), all on one structure. The junction's potential comes from a slab of 110 atoms, with about 15 Å or more of each crystal, k-points that span 38 Å or more, a Gaussian smearing of 0.1 eV and no search for lower electronic states. Each crystal's potential comes from a bulk run of its own. The plane waves fade out smoothly around 450 eV in r²SCAN, 360 eV in PBEsol and 570 eV in LAK. The conductance per area, G, is averaged over the electrons' energies at 300 K, with the atoms at rest, and is summed over 128 inequivalent k-points in r²SCAN, on a fixed mesh of 18×14. With G₁ and G₂ the perfect crystals' ballistic conductances, the specific resistance is 1/G − (1/G₁ + 1/G₂)/2, a formula that takes the arriving electrons' directions to be randomised. 1 fΩ m² is 10⁻¹⁵ Ω m².", "adhesion": "The work of adhesion parts two materials. A bare lead is left with a perfect, pure face, for which any atoms come from or go to its bulk. Each half keeps the stack's plane lattice, and was shaken and relaxed by r²SCAN, with no search for reconstructions. The energies are single points with 46 k-points and 0.15 eV of smearing, extrapolated to none, each with a search for lower electronic states, which tries other magnetic orders in r²SCAN only. PBEsol and RPBE use r²SCAN's structures, scaled evenly to their own mean volume of the two leads."}, "checks_and_errors": {"resistance": "This method missed its lab check. On sharp joins of 27 pairs of elemental metals, the main method differed from the resistances measured in cold, mostly sputtered multilayers by a factor of 1.8 on average, with 16 too high, and several off by over threefold. A magnet counted by a quarter of the sum of its two spins' resistances. Without the 4 pairs that mix most in those samples the mean factor was 1.6. Where two pairs' measurements differ by over 75%, it ordered them rightly 83% of the time. Through a layer of h-BN it was many orders of magnitude under the one measurement, whose transferred sheet may not have been in clean contact. We found no usable measurement for a conducting liner, a residue or a compound's join. As a second code, SIESTA with TBtrans repeated 88 of our smaller junctions in PBEsol, on the same structures and by the same formula. Of those, 53 had a liner or residue, and 81 were drawn at random. It gave no result on 2 more. It hadn't finished 2 more. Our DFT code's whole resistance differed from SIESTA's by a median 1.9%, and by at most 17%.", "adhesion": "Works of adhesion missed our lab check, on 12 similar pairs, nearly all with Cu. Clean cells at 0 K differed from the measurements, most of which were made hot, by 99% of their size on average (10 too high).", "our_tests_of_these_stacks": "In 12 stacks, longer leads with refined k-points moved the resistance by under 4%, but by 9% through graphene. In eight, denser k-points moved the work by under 1%. Relaxing 4 Å more of each lead moved the work by up to 3%, and the resistance by up to 4% in six joins and by 5, 9 and 21% through three crystalline films. In 12 joins drawn at random, a search of twice the effort from another seed found a form over 0.01 J/m² lower once, by 0.02 J/m². Another orientation can change both values far more.", "limits": "A real join is often rough, mixed or contaminated. A small repeat has no widely spaced misfit dislocations, and fixes the crystals' orientation and strain."}, "layers_in_r²SCAN": {"lower Mo": {"crystal": "bcc", "surface_cells": 5, "principal_strains_in_the_plane_percent": [2.2, 1.2], "strain_along_the_normal_percent": -1.5}, "upper Rh": {"crystal": "fcc", "surface_cells": 6, "principal_strains_in_the_plane_percent": [-1.2, -2.1], "strain_along_the_normal_percent": 0.9, "least_angle_between_its_closest_rows_and_those_of_the_crystal_below_deg": 19}, "atoms_added_to_the_lower_and_the_upper_lead's_perfect_face": [0, 0]}, "resistance": {"by_method": {"r²SCAN": {"specific_resistance_fOhm_m2": 1.1, "conductance_per_fOhm_m2": 0.5653, "perfect_crystal's_ballistic_conductance_per_fOhm_m2": {"lower Mo": 1.11, "upper Rh": 2.26}, "percent_of_channels_reflected": {"lower Mo": 49.2, "upper Rh": 75.0}, "percent_that_must_reflect_for_want_of_a_channel_at_the_same_wavevector_of_this_cell": {"lower Mo": 0.0, "upper Rh": 51.0}, "change_in_the_resistance_on_every_other_k_point_percent": 0.9}, "PBEsol": {"specific_resistance_fOhm_m2": 1.04, "conductance_per_fOhm_m2": 0.5899, "perfect_crystal's_ballistic_conductance_per_fOhm_m2": {"lower Mo": 1.15, "upper Rh": 2.25}, "percent_of_channels_reflected": {"lower Mo": 48.8, "upper Rh": 73.7}, "percent_that_must_reflect_for_want_of_a_channel_at_the_same_wavevector_of_this_cell": {"lower Mo": 0.0, "upper Rh": 49.0}, "change_in_the_resistance_on_every_other_k_point_percent": 0.6}, "LAK": {"specific_resistance_fOhm_m2": 1.17, "conductance_per_fOhm_m2": 0.539, "perfect_crystal's_ballistic_conductance_per_fOhm_m2": {"lower Mo": 1.08, "upper Rh": 2.27}, "percent_of_channels_reflected": {"lower Mo": 49.9, "upper Rh": 76.3}, "percent_that_must_reflect_for_want_of_a_channel_at_the_same_wavevector_of_this_cell": {"lower Mo": 0.0, "upper Rh": 53.0}, "change_in_the_resistance_on_every_other_k_point_percent": 1.5}}, "range_across_methods_as_percent_of_their_mean": 12.0, "what_it_adds_to_a_via_of_10_by_10_nm_in_r²SCAN_ohm": 11.0, "specific_resistance_if_the_join_scattered_every_electron_at_random_from_r²SCAN's_leads_fOhm_m2": 0.671}, "adhesion": {"lower Mo | upper Rh": {"work_of_adhesion_J_m2": {"r²SCAN": 4.82, "PBEsol": 5.08, "RPBE": 4.05}, "work_functions_of_the_parted_faces_in_r²SCAN_eV": {"lower half": 4.44, "upper half": 5.19}}}, "with_copper_for_comparison": {"Cu(111) | Mo(110)": {"specific_resistance_fOhm_m2": {"r²SCAN": 1.46, "PBEsol": 1.39, "LAK": 1.53}, "work_of_adhesion_J_m2": {"r²SCAN": 3.58, "PBEsol": 3.82, "RPBE": 2.85}}, "Cu(111) | Rh(111)": {"specific_resistance_fOhm_m2": {"r²SCAN": 0.422, "PBEsol": 0.427, "LAK": 0.418}, "work_of_adhesion_J_m2": {"r²SCAN": 3.27, "PBEsol": 3.48, "RPBE": 2.46}}}, "bonds_and_charges_in_r²SCAN": {"lower Mo | upper Rh": {"spacing_of_the_two_first_layers_A": 2.25, "their_ranges_of_heights_A": [0.03, 0.27], "pairs_of_the_two_materials": {"Mo-Rh": {"shortest_A": 2.43, "within_3.44_A": {"per_nm2": 44.1, "mean_A": 2.8}}}, "atoms_at_the_interface": {"lower Mo": {"Mo": {"atoms": 5, "mean_bader_charge_e": 0.29, "mean_hirshfeld_moment_muB": 0.01}}, "upper Rh": {"Rh": {"atoms": 6, "mean_bader_charge_e": -0.24, "mean_hirshfeld_moment_muB": -0.01}}}}, "the leads' deeper relaxed planes": {"lower Mo": {"Mo": {"atoms": 10, "mean_bader_charge_e": 0.02, "mean_hirshfeld_moment_muB": 0.0}}, "upper Rh": {"Rh": {"atoms": 12, "mean_bader_charge_e": 0.0, "mean_hirshfeld_moment_muB": -0.05}}}, "net_bader_charge_e_per_nm2": {"lower Mo": 4.2, "upper Rh": -4.2}}, "notes": ["r²SCAN found moments of up to 0.3 μB in the stack and 0.3 μB in the upper half, counting the slab's far faces. The other methods' single points lost them, so those moments may be an artefact of r²SCAN."], "structure": {"about": "The relaxed slab. Its first 10 atoms and its next 12 are perfect crystal, which the lower and the upper lead continue.", "cell_A": [[5.2999, 0.0, 0.0], [-1.3844, 6.8498, 0.0], [0.0, 0.0, 33.0]], "atoms_A": [["Mo", 0.506, 2.74, 8.695], ["Mo", 1.012, 5.48, 8.695], ["Mo", 2.903, 1.37, 8.695], ["Mo", 3.409, 4.11, 8.695], ["Mo", 0.0, 0.0, 8.695], ["Mo", 1.958, 3.425, 6.5], ["Mo", 2.464, 6.165, 6.5], ["Mo", 4.355, 2.055, 6.5], ["Mo", -0.439, 4.795, 6.5], ["Mo", 1.452, 0.685, 6.5], ["Rh", 3.166, 2.777, 24.207], ["Rh", 0.516, 2.777, 24.207], ["Rh", 1.861, 0.493, 24.207], ["Rh", 4.511, 0.493, 24.207], ["Rh", -0.829, 5.06, 24.207], ["Rh", 1.821, 5.06, 24.207], ["Rh", 1.843, 2.018, 26.421], ["Rh", 4.493, 2.018, 26.421], ["Rh", -0.846, 6.585, 26.421], ["Rh", 1.804, 6.585, 26.421], ["Rh", 3.148, 4.301, 26.421], ["Rh", 0.498, 4.301, 26.421], ["Mo", 1.369, 0.706, 15.284], ["Mo", 1.985, 3.413, 15.255], ["Mo", 2.471, 6.172, 15.273], ["Mo", 4.328, 2.073, 15.263], ["Mo", -0.366, 4.765, 15.277], ["Mo", 2.889, 1.366, 13.085], ["Mo", 3.423, 4.114, 13.082], ["Mo", 5.293, -0.002, 13.094], ["Mo", 0.507, 2.737, 13.079], ["Mo", 1.02, 5.484, 13.096], ["Mo", 4.351, 2.052, 10.892], ["Mo", -0.438, 4.795, 10.898], ["Mo", 1.45, 0.684, 10.898], ["Mo", 1.961, 3.428, 10.891], ["Mo", 2.464, 6.166, 10.893], ["Rh", 1.802, 5.028, 17.464], ["Rh", -0.875, 5.083, 17.638], ["Rh", 0.522, 2.774, 17.373], ["Rh", 3.165, 2.783, 17.546], ["Rh", 4.559, 0.498, 17.471], ["Rh", 1.93, 0.471, 17.641], ["Rh", 0.492, 4.286, 19.78], ["Rh", 3.141, 4.287, 19.804], ["Rh", 4.509, 2.011, 19.801], ["Rh", 1.85, 2.017, 19.784], ["Rh", 1.84, 6.575, 19.814], ["Rh", -0.821, 6.585, 19.811], ["Rh", 4.487, 3.532, 22.016], ["Rh", 1.835, 3.534, 22.012], ["Rh", 3.184, 1.251, 22.019], ["Rh", 0.535, 1.253, 22.015], ["Rh", 0.5, 5.815, 22.019], ["Rh", 3.15, 5.816, 22.021]]}, "run_times": ["r²SCAN relaxation of a bulk crystal, in our DFT code, 2 runs (1 atoms): 4 s each on 8 vCPUs (AMD EPYC).", "r²SCAN relaxation of the bulk crystals on their common plane lattice, in our DFT code (1 atoms): 40 s on 16 vCPUs (AMD EPYC).", "search for the stack's forms with the learned potentials PET-MAD-XS and PET-MAD, 2 runs (55 atoms): 170 to 221 s each on 16 vCPUs (AMD EPYC).", "r²SCAN relaxation of the stack, in our DFT code, 4 runs (54 to 55 atoms): 143 to 456 s each on 16 vCPUs (AMD EPYC).", "r²SCAN single point of a strained bulk crystal, in our DFT code (1 atoms): 72 s on 16 vCPUs (AMD EPYC).", "r²SCAN single point, in our DFT code (55 atoms): 45 s on one H200.", "r²SCAN relaxation of one of the parted halves, in our DFT code, 2 runs (25 to 30 atoms): 24 to 28 s each on 16 vCPUs (AMD EPYC).", "r²SCAN single point, in our DFT code, 2 runs (25 to 30 atoms): 164 to 377 s each on 16 vCPUs (AMD EPYC).", "PBEsol relaxation of a bulk crystal, in our DFT code, 2 runs (1 atoms): 6 to 9 s each on 8 vCPUs (AMD EPYC).", "PBEsol single point, in our DFT code, 2 runs (25 to 30 atoms): 82 to 87 s each on 16 vCPUs (AMD EPYC).", "RPBE relaxation of a bulk crystal, in our DFT code, 2 runs (1 atoms): 6 s each on 8 vCPUs (AMD EPYC).", "RPBE single point, in our DFT code, 2 runs (25 to 30 atoms): 77 to 102 s each on 16 vCPUs (AMD EPYC).", "PBEsol single point, in our DFT code (55 atoms): 16 s on one H200.", "RPBE single point, in our DFT code (55 atoms): 18 s on one H200.", "r²SCAN transmission in our DFT code (110 atoms): 48 s on one H200.", "PBEsol transmission in our DFT code (110 atoms): 39 s on one H200.", "LAK transmission in our DFT code (110 atoms): 51 s on one H200."]}